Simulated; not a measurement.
{"formula": "YScCTe", "space_group": "P-3m1", "property": "plasma frequency and Fermi velocity", "method": {"name": "r²SCAN", "program": "The DFT code and BoltzTraP2 26.3.1", "known_error": "In our tests on 28 metals, its plasma frequencies missed the measured ones by 13% in the median and were mostly too high, most of all in the magnets Fe and FeSn, at 1.7 and 2.6 times the measured."}, "notes": ["BoltzTraP2 interpolated the bands from 382 irreducible k-points. The sums over the Fermi surface are at 300 K, without spin–orbit coupling. The plasma frequency is Drude's, unscreened. All electrons are taken to have one mean free path λ, which isn't calculated. Correlations that make electrons heavier are left out."], "structure": {"cell": {"a": 3.729, "c": 13.513}, "sites": [["Y", "2d", "1/3", "2/3", 0.0982], ["Sc", "2d", "1/3", "2/3", 0.4138], ["C", "1a", 0, 0, 0], ["C", "1b", 0, 0, 0.5], ["Te", "2d", "1/3", "2/3", 0.7356]], "relaxed_in": "r²SCAN", "starting_structure": "a calculated one from the Open Quantum Materials Database"}, "values": {"plasma_frequency_eV": 2.04, "rms_fermi_velocity_1e5_m_per_s": 4.99, "resistivity_times_mean_free_path_1e-16_ohm_m2": 62.7, "lowest_plasma_frequency_eV": 0.88, "highest_plasma_frequency_eV": 2.42, "resistivity_times_mean_free_path_along_best_axis_1e-16_ohm_m2": 44.8, "resistivity_times_mean_free_path_along_worst_axis_1e-16_ohm_m2": 313}, "ground_state": {"method": "r²SCAN", "program": "dft", "energy_above_hull_meV_per_atom": 66, "magnetic_order": "none"}, "notes_on_the_results": {"notes": ["The plasma frequency is 2.42 eV in the ab plane and 0.88 along c, with a root mean square of 2.04. On their own k-mesh, these sums have 0.13 states per eV and atom at the Fermi level.", "The resistivity times λ is 44.8 × 10⁻¹⁶ Ω m² in the ab plane and 313 along c, with a harmonic mean of 62.7."]}, "run_times": {"this_property": ["r²SCAN single point with band energies (8 atoms, 324 k-points, bands at 69 k-points): 15 s on 4 vCPUs (Intel Xeon).", "r²SCAN single point with band energies, 4 runs (8 atoms, 324 k-points): from 8 s (bands at 148 k-points) to 20 s (bands at 320 k-points) on 16 vCPUs (Intel Xeon), summing to 60 s.", "BoltzTraP2, band interpolation and Boltzmann transport, 3 runs (8 atoms, 6 bands): from 2 s (69 irreducible k-points) to 4 s (382 irreducible k-points) on 4 vCPUs (AMD EPYC), summing to 9 s.", "Together these used 18 vCPU-minutes."]}}